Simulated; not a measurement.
{"material": "amorphous Si₀.₉Mg₀.₁O₁.₉ on GaSb", "family": "amorphous insulators on silicon, germanium and other cubic channels", "design": {"channel": "GaSb", "host": "Si", "guest": "Mg", "share": 0.1, "nitrogen": 0}, "what": "one periodic stack of amorphous Si₀.₉Mg₀.₁O₁.₉ and GaSb(001), with two interfaces", "formula": "Ga48Mg6O126Sb40Si54", "method": "A stack is periodic, with two abrupt interfaces on GaSb(001), and has no native oxide, interlayer, hydrogen or fixed charge. Both of the channel's faces end in Ga. The insulator has just enough extra anions to take the electrons of the faces' cut bonds. The insulator was melted and quenched between the faces by the learned potential PET-MAD, with every mass set to 25 u, under restraints that keep the channel whole, its back bonds free of anions, the anions apart and the film unpolarised. Then r²SCAN relaxed it for up to about eight steps at one k-point, with the channel's inner planes held, and lined up the two sides by the potentials at their atoms. The insulator's edges are medians over 6 cells of the glass alone, which PET-MAD quenched and r²SCAN relaxed. They are from PBE0 with 1/ε∞ of exact exchange, in one snapshot of PET-MAD's zero-point and 300 K vibrations. The channel's edges are HSE06's at r²SCAN's lattice, with the valence edge raised as spin–orbit coupling raises r²SCAN's. The code is our DFT code, but for the channel's lattice and spin–orbit shift and the glass's ε∞, which are VASP's.", "check_against_measurements": {"summary": "This method failed its check, against internal photoemission from one group on 12 channels and photoemission from seven groups on silicon. Between channels, a change in the insulator's conduction edge over the channel's valence edge was 0.68 eV off (root mean square), where 0.5 was allowed and predicting no change gives 0.70. A change of insulator was 0.69 eV off for electrons, against 0.64, and 0.87 for holes, against 0.92. Without silica, both were about twice as far off as predicting no change. Against internal photoemission, the conduction edges of insulators other than silica lay 0.5 eV too low on silicon, on average, and 0.5 eV too high on germanium. Barriers for holes were 0.7 eV too high on average, and Al₂O₃'s and HfO₂'s on silicon 0.9 to 2.3 eV too high. Nine of the alloy channels weren't compared, SiGe among them. The channel's gap, which the barrier for electrons subtracts, is unchecked, as are the density, the permittivity and the bonds.", "properties": {}}, "caveats": ["The potential feels no long-range field, and it sets where the ions near the interface end up, and so the interface's dipole. Melting eight pairs again in r²SCAN moved their mean barriers by up to 0.7 eV, and the standard errors leave that out.", "A stack has a gap if r²SCAN gives it over 0.3 eV at its one k-point. The others are averaged in, and the mean is unsound if they are the majority.", "By our own rule, a cell is partly crystallised if its cations' strongest Bragg peak is over half a perfect crystal's. Glassy ones have 0.15 to 0.4 of it, and some lie between.", "The hybrid's gaps of these glasses can miss those of real films by about 2 eV either way. Silica's is 9.9 eV against a measured 8.9 (Afanas'ev and Stesmans, 2000)."], "this_stack": {"electron_barrier_ev": 4.326, "hole_barrier_ev": 4.026, "r2scan_gap_at_one_k_point_ev": 1.03}, "mean_of_all_stacks": {"electron_barrier_ev": 3.523, "hole_barrier_ev": 4.829, "percent_with_a_gap": 90.0}, "partly_crystallised": false, "strongest_bragg_peak_of_the_cations": 0.14, "mean_atom_of_the_channel_faces": {"bonds_to_insulator_anions": 2.0, "bonds_to_insulator_cations": 0.25, "bonds_along_the_face": 0.0, "share_with_under_four_bonds": 0.25}, "largest_force_left_ev_angstrom": 0.137, "quench_ps": 13.8, "structure_from_learned_potential": {"lattice_angstrom": [[12.272, 0.0, 0.0], [0.0, 12.272, 0.0], [0.0, 0.0, 33.939]], "sites_fractional": [["Ga", 0.0135, 0.0029, 0.4458], ["Ga", 0.2749, 0.2872, 0.454], ["Ga", 0.9874, 0.493, 0.4428], ["Ga", 0.2551, 0.7415, 0.45], ["Ga", 0.4981, 0.9973, 0.4461], ["Ga", 0.7938, 0.2738, 0.4608], ["Ga", 0.4834, 0.4784, 0.443], ["Ga", 0.8362, 0.7968, 0.4604], ["Sb", 0.133, 0.3785, 0.4052], ["Sb", 0.3689, 0.1327, 0.4079], ["Sb", 0.1377, 0.8742, 0.4044], ["Sb", 0.3774, 0.625, 0.4022], ["Sb", 0.638, 0.3645, 0.4101], ["Sb", 0.8831, 0.137, 0.4083], ["Sb", 0.6369, 0.8682, 0.4103], ["Sb", 0.8683, 0.6402, 0.4067], ["Ga", 0.0029, 0.2538, 0.361], ["Ga", 0.2535, 0.0045, 0.3605], ["Ga", 0.0046, 0.7535, 0.3611], ["Ga", 0.2525, 0.5045, 0.3593], ["Ga", 0.5043, 0.2495, 0.3626], ["Ga", 0.748, 0.003, 0.364], ["Ga", 0.5069, 0.7583, 0.362], ["Ga", 0.7458, 0.4992, 0.3625], ["Sb", 0.125, 0.125, 0.3164], ["Sb", 0.375, 0.375, 0.3164], ["Sb", 0.125, 0.625, 0.3164], ["Sb", 0.375, 0.875, 0.3164], ["Sb", 0.625, 0.125, 0.3164], ["Sb", 0.875, 0.375, 0.3164], ["Sb", 0.625, 0.625, 0.3164], ["Sb", 0.875, 0.875, 0.3164], ["Ga", 0.0, 0.0, 0.2712], ["Ga", 0.25, 0.25, 0.2712], ["Ga", 0.0, 0.5, 0.2712], ["Ga", 0.25, 0.75, 0.2712], ["Ga", 0.5, 0.0, 0.2712], ["Ga", 0.75, 0.25, 0.2712], ["Ga", 0.5, 0.5, 0.2712], ["Ga", 0.75, 0.75, 0.2712], ["Sb", 0.125, 0.375, 0.226], ["Sb", 0.375, 0.125, 0.226], ["Sb", 0.125, 0.875, 0.226], ["Sb", 0.375, 0.625, 0.226], ["Sb", 0.625, 0.375, 0.226], ["Sb", 0.875, 0.125, 0.226], ["Sb", 0.625, 0.875, 0.226], ["Sb", 0.875, 0.625, 0.226], ["Ga", 0.0, 0.25, 0.1808], ["Ga", 0.25, 0.0, 0.1808], ["Ga", 0.0, 0.75, 0.1808], ["Ga", 0.25, 0.5, 0.1808], ["Ga", 0.5, 0.25, 0.1808], ["Ga", 0.75, 0.0, 0.1808], ["Ga", 0.5, 0.75, 0.1808], ["Ga", 0.75, 0.5, 0.1808], ["Sb", 0.125, 0.125, 0.1356], ["Sb", 0.375, 0.375, 0.1356], ["Sb", 0.125, 0.625, 0.1356], ["Sb", 0.375, 0.875, 0.1356], ["Sb", 0.625, 0.125, 0.1356], ["Sb", 0.875, 0.375, 0.1356], ["Sb", 0.625, 0.625, 0.1356], ["Sb", 0.875, 0.875, 0.1356], ["Ga", 0.999, 0.0035, 0.0909], ["Ga", 0.251, 0.246, 0.087], ["Ga", 0.9954, 0.5008, 0.0886], ["Ga", 0.2612, 0.734, 0.0918], ["Ga", 0.4997, 0.9993, 0.0876], ["Ga", 0.7554, 0.2434, 0.093], ["Ga", 0.495, 0.5014, 0.091], ["Ga", 0.7423, 0.7553, 0.0928], ["Sb", 0.1052, 0.357, 0.0407], ["Sb", 0.3743, 0.114, 0.0378], ["Sb", 0.136, 0.8697, 0.0523], ["Sb", 0.3918, 0.6319, 0.0427], ["Sb", 0.6273, 0.3695, 0.0491], ["Sb", 0.9, 0.1554, 0.048], ["Sb", 0.6318, 0.8734, 0.0397], ["Sb", 0.8678, 0.6401, 0.0488], ["Ga", 0.027, 0.2787, 0.9685], ["Ga", 0.2479, 0.9677, 0.9962], ["Ga", 0.9802, 0.7964, 0.0074], ["Ga", 0.267, 0.475, 0.0152], ["Ga", 0.541, 0.2175, 0.0039], ["Ga", 0.8042, 0.9948, 0.0143], ["Ga", 0.5604, 0.7398, 0.9809], ["Ga", 0.7246, 0.5229, 0.0088], ["O", 0.227, 0.539, 0.7008], ["O", 0.1499, 0.6611, 0.4758], ["Si", 0.2853, 0.3292, 0.9339], ["Si", 0.0927, 0.7485, 0.6602], ["Si", 0.3698, 0.3902, 0.611], ["Si", 0.6292, 0.8664, 0.6121], ["Si", 0.8399, 0.2828, 0.8765], ["O", 0.6909, 0.499, 0.7312], ["O", 0.2837, 0.2776, 0.7925], ["Si", 0.0511, 0.6678, 0.5062], ["O", 0.4842, 0.3713, 0.8423], ["O", 0.1326, 0.1261, 0.5608], ["O", 0.8302, 0.283, 0.5871], ["O", 0.5793, 0.6242, 0.6489], ["Si", 0.984, 0.9528, 0.6612], ["O", 0.3071, 0.7007, 0.7405], ["O", 0.6408, 0.0223, 0.9145], ["O", 0.5994, 0.5282, 0.8167], ["O", 0.9828, 0.6909, 0.9714], ["O", 0.2375, 0.0719, 0.8038], ["Si", 0.1986, 0.7827, 0.7404], ["O", 0.9378, 0.9289, 0.847], ["Si", 0.1621, 0.7815, 0.5717], ["Si", 0.5063, 0.5749, 0.5223], ["Si", 0.7411, 0.8074, 0.5406], ["O", 0.7623, 0.0485, 0.8268], ["O", 0.5692, 0.724, 0.8427], ["O", 0.3477, 0.2129, 0.9311], ["Mg", 0.0349, 0.6001, 0.7545], ["O", 0.8043, 0.3101, 0.7269], ["O", 0.4912, 0.0487, 0.495], ["O", 0.4407, 0.1103, 0.5669], ["O", 0.2835, 0.0297, 0.5183], ["O", 0.1216, 0.9026, 0.5539], ["Si", 0.502, 0.2269, 0.5702], ["Mg", 0.9651, 0.9056, 0.52], ["O", 0.8615, 0.9234, 0.7754], ["O", 0.556, 0.9305, 0.8503], ["O", 0.9646, 0.2148, 0.6833], ["Si", 0.1582, 0.0265, 0.5337], ["O", 0.1098, 0.4329, 0.8633], ["O", 0.557, 0.0976, 0.6893], ["Si", 0.6183, 0.8205, 0.7339], ["Mg", 0.4144, 0.8723, 0.6708], ["Si", 0.2121, 0.0602, 0.6779], ["O", 0.5001, 0.8537, 0.9211], ["Si", 0.2603, 0.1861, 0.825], ["Si", 0.6877, 0.3697, 0.736], ["O", 0.8154, 0.4036, 0.8955], ["O", 0.449, 0.5643, 0.8711], ["O", 0.309, 0.3859, 0.9752], ["O", 0.7838, 0.6121, 0.6749], ["Si", 0.4117, 0.0249, 0.5321], ["O", 0.6487, 0.1304, 0.7494], ["O", 0.9277, 0.9396, 0.9848], ["O", 0.8874, 0.1315, 0.7525], ["O", 0.7771, 0.6814, 0.5452], ["Mg", 0.7588, 0.1749, 0.796], ["O", 0.9944, 0.3764, 0.5522], ["O", 0.891, 0.576, 0.7339], ["Si", 0.9391, 0.0034, 0.7512], ["Si", 0.7678, 0.6066, 0.7234], ["O", 0.9614, 0.1485, 0.9589], ["O", 0.4229, 0.7104, 0.9628], ["O", 0.6395, 0.1757, 0.9679], ["O", 0.6821, 0.7416, 0.9462], ["O", 0.3053, 0.8919, 0.9564], ["O", 0.0559, 0.0052, 0.7718], ["O", 0.3468, 0.8107, 0.4839], ["O", 0.9493, 0.772, 0.9], ["Si", 0.6732, 0.0527, 0.7079], ["O", 0.2848, 0.3846, 0.6467], ["Si", 0.8794, 0.4665, 0.9295], ["O", 0.4511, 0.4098, 0.7698], ["Si", 0.7581, 0.2092, 0.557], ["Si", 0.4224, 0.1638, 0.8951], ["O", 0.921, 0.4434, 0.6279], ["O", 0.5939, 0.8525, 0.7796], ["O", 0.7049, 0.7159, 0.7361], ["O", 0.818, 0.2775, 0.8315], ["O", 0.0708, 0.0181, 0.4969], ["O", 0.4298, 0.9026, 0.5472], ["O", 0.6478, 0.3428, 0.7821], ["Si", 0.1863, 0.0138, 0.7651], ["O", 0.242, 0.896, 0.7597], ["O", 0.5527, 0.5635, 0.4784], ["O", 0.9991, 0.5413, 0.5012], ["O", 0.1299, 0.8408, 0.868], ["O", 0.476, 0.6986, 0.5329], ["O", 0.2439, 0.3072, 0.5077], ["Si", 0.0089, 0.8798, 0.8816], ["Si", 0.3306, 0.6214, 0.7044], ["O", 0.0546, 0.6298, 0.6704], ["O", 0.0814, 0.6904, 0.5516], ["O", 0.3202, 0.9992, 0.6678], ["Si", 0.3792, 0.8052, 0.9334], ["O", 0.6491, 0.5788, 0.8935], ["O", 0.4368, 0.2063, 0.7462], ["O", 0.9574, 0.5591, 0.9117], ["O", 0.2951, 0.4725, 0.8279], ["O", 0.6883, 0.9264, 0.7149], ["O", 0.9827, 0.823, 0.6563], ["O", 0.9059, 0.3842, 0.475], ["Si", 0.8188, 0.9898, 0.5927], ["O", 0.0934, 0.7386, 0.7608], ["O", 0.7147, 0.774, 0.6302], ["O", 0.2959, 0.3724, 0.5709], ["O", 0.1045, 0.5051, 0.7899], ["Si", 0.6776, 0.6138, 0.9377], ["O", 0.5463, 0.2109, 0.899], ["O", 0.429, 0.5078, 0.6167], ["Si", 0.2281, 0.4124, 0.6884], ["Si", 0.1949, 0.7301, 0.8804], ["O", 0.4294, 0.0349, 0.9011], ["Si", 0.6525, 0.1541, 0.9204], ["O", 0.7681, 0.2463, 0.5118], ["Si", 0.7313, 0.5653, 0.5591], ["Si", 0.0743, 0.2579, 0.661], ["O", 0.155, 0.7679, 0.6179], ["O", 0.5112, 0.8049, 0.7097], ["O", 0.7449, 0.564, 0.6058], ["Mg", 0.9341, 0.5394, 0.671], ["O", 0.1786, 0.7985, 0.6926], ["O", 0.9725, 0.2703, 0.8876], ["O", 0.6326, 0.2122, 0.5713], ["O", 0.436, 0.5386, 0.6981], ["O", 0.0204, 0.9719, 0.9158], ["Si", 0.6186, 0.8362, 0.8254], ["O", 0.1364, 0.6792, 0.9196], ["O", 0.3176, 0.7614, 0.8941], ["Si", 0.0057, 0.6757, 0.9255], ["O", 0.1018, 0.3733, 0.6833], ["O", 0.9343, 0.3927, 0.9629], ["O", 0.1824, 0.1846, 0.6612], ["O", 0.3315, 0.4019, 0.8986], ["O", 0.1053, 0.9981, 0.6597], ["Si", 0.5486, 0.1925, 0.723], ["O", 0.5961, 0.3101, 0.7087], ["O", 0.1824, 0.638, 0.8472], ["Si", 0.3648, 0.3139, 0.758], ["O", 0.606, 0.5377, 0.5508], ["O", 0.3867, 0.3839, 0.4689], ["O", 0.1497, 0.3081, 0.926], ["O", 0.2819, 0.7541, 0.5564], ["O", 0.1586, 0.2223, 0.8527], ["O", 0.2013, 0.0844, 0.7255], ["O", 0.0454, 0.2775, 0.6138], ["Si", 0.8596, 0.1965, 0.711], ["Si", 0.9229, 0.4402, 0.5189], ["Si", 0.5686, 0.6004, 0.8557], ["O", 0.8106, 0.4772, 0.5378], ["Si", 0.8253, 0.9383, 0.8219], ["O", 0.7053, 0.9766, 0.6157], ["O", 0.7726, 0.1204, 0.6874], ["O", 0.936, 0.9786, 0.7047], ["Si", 0.7039, 0.647, 0.6392], ["Si", 0.5479, 0.4126, 0.8027], ["O", 0.366, 0.1835, 0.8533], ["Si", 0.457, 0.5879, 0.6534], ["O", 0.461, 0.2939, 0.6091], ["Si", 0.1679, 0.514, 0.8297], ["O", 0.781, 0.5351, 0.9533], ["O", 0.5125, 0.8731, 0.6283], ["Si", 0.3837, 0.7906, 0.5293], ["O", 0.4646, 0.2966, 0.5317], ["O", 0.7663, 0.1998, 0.9042], ["Si", 0.9393, 0.3497, 0.598], ["O", 0.8935, 0.9336, 0.4656], ["O", 0.7484, 0.8346, 0.8338], ["O", 0.958, 0.7551, 0.4957], ["O", 0.6348, 0.8389, 0.5647], ["Si", 0.013, 0.0272, 0.9585], ["O", 0.6036, 0.5802, 0.9784], ["O", 0.8432, 0.886, 0.5604], ["O", 0.916, 0.0033, 0.624], ["O", 0.3627, 0.6838, 0.6613], ["Mg", 0.1584, 0.2772, 0.5613], ["Si", 0.3881, 0.4516, 0.8598], ["O", 0.2912, 0.3459, 0.7215], ["Si", 0.3593, 0.3748, 0.5223], ["O", 0.3972, 0.5024, 0.5289], ["Si", 0.0942, 0.3109, 0.8785], ["Si", 0.5363, 0.9586, 0.8957], ["O", 0.8119, 0.0889, 0.5616], ["O", 0.7254, 0.8248, 0.4946], ["O", 0.13, 0.0423, 0.9786]]}, "structure_after_r2scan": {"lattice_angstrom": [[12.272, 0.0, 0.0], [0.0, 12.272, 0.0], [0.0, 0.0, 33.939]], "sites_fractional": [["Ga", 0.0114, 0.0019, 0.445], ["Ga", 0.278, 0.2856, 0.4539], ["Ga", 0.9901, 0.4899, 0.4428], ["Ga", 0.2603, 0.7425, 0.4501], ["Ga", 0.4932, 0.9884, 0.4468], ["Ga", 0.7943, 0.2735, 0.4616], ["Ga", 0.4841, 0.4784, 0.4416], ["Ga", 0.8397, 0.7914, 0.4602], ["Sb", 0.1343, 0.376, 0.4055], ["Sb", 0.3697, 0.129, 0.4083], ["Sb", 0.139, 0.8737, 0.4052], ["Sb", 0.3761, 0.6231, 0.4014], ["Sb", 0.6398, 0.3638, 0.4108], ["Sb", 0.8824, 0.1371, 0.4087], ["Sb", 0.6361, 0.8639, 0.4111], ["Sb", 0.8731, 0.6363, 0.4068], ["Ga", 0.0022, 0.2531, 0.3609], ["Ga", 0.2527, 0.004, 0.3603], ["Ga", 0.0062, 0.7535, 0.3611], ["Ga", 0.2508, 0.5036, 0.3588], ["Ga", 0.5047, 0.2487, 0.3631], ["Ga", 0.7454, 0.0015, 0.3645], ["Ga", 0.5061, 0.7572, 0.3618], ["Ga", 0.7462, 0.4986, 0.3627], ["Sb", 0.125, 0.125, 0.3164], ["Sb", 0.375, 0.375, 0.3164], ["Sb", 0.125, 0.625, 0.3164], ["Sb", 0.375, 0.875, 0.3164], ["Sb", 0.625, 0.125, 0.3164], ["Sb", 0.875, 0.375, 0.3164], ["Sb", 0.625, 0.625, 0.3164], ["Sb", 0.875, 0.875, 0.3164], ["Ga", 0.0, 0.0, 0.2712], ["Ga", 0.25, 0.25, 0.2712], ["Ga", 0.0, 0.5, 0.2712], ["Ga", 0.25, 0.75, 0.2712], ["Ga", 0.5, 0.0, 0.2712], ["Ga", 0.75, 0.25, 0.2712], ["Ga", 0.5, 0.5, 0.2712], ["Ga", 0.75, 0.75, 0.2712], ["Sb", 0.125, 0.375, 0.226], ["Sb", 0.375, 0.125, 0.226], ["Sb", 0.125, 0.875, 0.226], ["Sb", 0.375, 0.625, 0.226], ["Sb", 0.625, 0.375, 0.226], ["Sb", 0.875, 0.125, 0.226], ["Sb", 0.625, 0.875, 0.226], ["Sb", 0.875, 0.625, 0.226], ["Ga", 0.0, 0.25, 0.1808], ["Ga", 0.25, 0.0, 0.1808], ["Ga", 0.0, 0.75, 0.1808], ["Ga", 0.25, 0.5, 0.1808], ["Ga", 0.5, 0.25, 0.1808], ["Ga", 0.75, 0.0, 0.1808], ["Ga", 0.5, 0.75, 0.1808], ["Ga", 0.75, 0.5, 0.1808], ["Sb", 0.125, 0.125, 0.1356], ["Sb", 0.375, 0.375, 0.1356], ["Sb", 0.125, 0.625, 0.1356], ["Sb", 0.375, 0.875, 0.1356], ["Sb", 0.625, 0.125, 0.1356], ["Sb", 0.875, 0.375, 0.1356], ["Sb", 0.625, 0.625, 0.1356], ["Sb", 0.875, 0.875, 0.1356], ["Ga", 0.9998, 0.0031, 0.0914], ["Ga", 0.2516, 0.2458, 0.0871], ["Ga", 0.9979, 0.499, 0.0888], ["Ga", 0.2628, 0.7323, 0.0918], ["Ga", 0.5027, 0.9976, 0.0872], ["Ga", 0.7545, 0.244, 0.0926], ["Ga", 0.4949, 0.5023, 0.0907], ["Ga", 0.7423, 0.7547, 0.0921], ["Sb", 0.1125, 0.3608, 0.0401], ["Sb", 0.3774, 0.1152, 0.0383], ["Sb", 0.139, 0.8719, 0.0533], ["Sb", 0.3972, 0.6365, 0.0415], ["Sb", 0.6293, 0.3731, 0.0485], ["Sb", 0.9017, 0.156, 0.048], ["Sb", 0.6351, 0.8722, 0.037], ["Sb", 0.8714, 0.6393, 0.0489], ["Ga", 0.0337, 0.2776, 0.9698], ["Ga", 0.2525, 0.9712, 0.9981], ["Ga", 0.9846, 0.7959, 0.0093], ["Ga", 0.2773, 0.4759, 0.0143], ["Ga", 0.5378, 0.2258, 0.0037], ["Ga", 0.8093, 0.995, 0.0138], ["Ga", 0.5712, 0.7482, 0.9749], ["Ga", 0.7301, 0.5242, 0.0082], ["O", 0.2224, 0.5329, 0.703], ["O", 0.1572, 0.6627, 0.4772], ["Si", 0.2921, 0.3241, 0.9345], ["Si", 0.0993, 0.7459, 0.6569], ["Si", 0.368, 0.3932, 0.6109], ["Si", 0.6292, 0.8585, 0.6117], ["Si", 0.8473, 0.2821, 0.8762], ["O", 0.6953, 0.493, 0.7301], ["O", 0.2823, 0.2736, 0.7909], ["Si", 0.056, 0.6673, 0.5067], ["O", 0.4839, 0.3684, 0.8419], ["O", 0.1319, 0.1303, 0.5593], ["O", 0.8314, 0.2827, 0.587], ["O", 0.5802, 0.6188, 0.6557], ["Si", 0.9848, 0.9473, 0.6614], ["O", 0.3027, 0.6944, 0.7424], ["O", 0.647, 0.0266, 0.9169], ["O", 0.5992, 0.5241, 0.8157], ["O", 0.9835, 0.6926, 0.9724], ["O", 0.2374, 0.0681, 0.8036], ["Si", 0.1964, 0.7785, 0.7403], ["O", 0.9461, 0.9301, 0.8472], ["Si", 0.1649, 0.7859, 0.5702], ["Si", 0.5061, 0.5798, 0.5197], ["Si", 0.7447, 0.8037, 0.5417], ["O", 0.7657, 0.0429, 0.8275], ["O", 0.5786, 0.7178, 0.8448], ["O", 0.3545, 0.2086, 0.9295], ["Mg", 0.0217, 0.6052, 0.7636], ["O", 0.8055, 0.3033, 0.727], ["O", 0.4898, 0.0511, 0.4942], ["O", 0.439, 0.114, 0.5662], ["O", 0.2829, 0.0305, 0.5176], ["O", 0.1205, 0.9055, 0.5525], ["Si", 0.5009, 0.2302, 0.5702], ["Mg", 0.9658, 0.9055, 0.5191], ["O", 0.8659, 0.9173, 0.7764], ["O", 0.5673, 0.9221, 0.8539], ["O", 0.9653, 0.2074, 0.6832], ["Si", 0.157, 0.0295, 0.5326], ["O", 0.1138, 0.4302, 0.8674], ["O", 0.5583, 0.091, 0.6899], ["Si", 0.6189, 0.817, 0.7356], ["Mg", 0.4162, 0.8706, 0.6716], ["Si", 0.2143, 0.0582, 0.6777], ["O", 0.5082, 0.8599, 0.9274], ["Si", 0.2629, 0.1828, 0.8242], ["Si", 0.6894, 0.3641, 0.736], ["O", 0.8313, 0.4066, 0.8929], ["O", 0.4494, 0.562, 0.8702], ["O", 0.3177, 0.3765, 0.9764], ["O", 0.787, 0.6073, 0.6739], ["Si", 0.4111, 0.0281, 0.5315], ["O", 0.6511, 0.1251, 0.7498], ["O", 0.9357, 0.9405, 0.9856], ["O", 0.8876, 0.1239, 0.7521], ["O", 0.7812, 0.6794, 0.5503], ["Mg", 0.7628, 0.1691, 0.7966], ["O", 0.997, 0.3763, 0.5527], ["O", 0.8932, 0.5781, 0.7333], ["Si", 0.9401, 0.9965, 0.7506], ["Si", 0.7688, 0.6029, 0.7223], ["O", 0.9663, 0.1488, 0.9596], ["O", 0.4317, 0.7055, 0.9615], ["O", 0.6352, 0.1893, 0.9668], ["O", 0.6899, 0.7362, 0.94], ["O", 0.3099, 0.8879, 0.9601], ["O", 0.0585, 0.0029, 0.7695], ["O", 0.3596, 0.8154, 0.4812], ["O", 0.9571, 0.7752, 0.9007], ["Si", 0.6747, 0.0468, 0.7084], ["O", 0.2788, 0.3883, 0.6452], ["Si", 0.8907, 0.4683, 0.9282], ["O", 0.4504, 0.4048, 0.7693], ["Si", 0.757, 0.2084, 0.5579], ["Si", 0.4277, 0.1603, 0.8931], ["O", 0.92, 0.444, 0.6277], ["O", 0.602, 0.8467, 0.782], ["O", 0.7023, 0.7098, 0.7352], ["O", 0.8231, 0.2727, 0.8313], ["O", 0.0697, 0.0203, 0.4958], ["O", 0.4316, 0.9064, 0.547], ["O", 0.6481, 0.3387, 0.7819], ["Si", 0.189, 0.0117, 0.764], ["O", 0.2424, 0.8931, 0.7579], ["O", 0.5454, 0.5759, 0.4748], ["O", 0.0041, 0.5406, 0.5015], ["O", 0.1373, 0.8421, 0.8684], ["O", 0.4786, 0.7018, 0.5335], ["O", 0.2456, 0.3097, 0.5074], ["Si", 0.0166, 0.8823, 0.8823], ["Si", 0.3257, 0.6154, 0.706], ["O", 0.0648, 0.6239, 0.6608], ["O", 0.0833, 0.6922, 0.5523], ["O", 0.3211, 0.9964, 0.6666], ["Si", 0.3843, 0.8057, 0.9356], ["O", 0.6495, 0.5628, 0.8933], ["O", 0.439, 0.2001, 0.7468], ["O", 0.9675, 0.5639, 0.9117], ["O", 0.2931, 0.4671, 0.8287], ["O", 0.6909, 0.9211, 0.7162], ["O", 0.9871, 0.8182, 0.6546], ["O", 0.9079, 0.3836, 0.4756], ["Si", 0.8183, 0.9861, 0.594], ["O", 0.0894, 0.7398, 0.7611], ["O", 0.7124, 0.7614, 0.6275], ["O", 0.2972, 0.3786, 0.57], ["O", 0.0973, 0.5094, 0.7959], ["Si", 0.684, 0.6065, 0.936], ["O", 0.551, 0.2088, 0.8956], ["O", 0.4318, 0.5079, 0.6182], ["Si", 0.2266, 0.4082, 0.6883], ["Si", 0.2026, 0.7335, 0.8828], ["O", 0.4359, 0.0317, 0.9], ["Si", 0.6551, 0.1599, 0.9204], ["O", 0.7691, 0.2421, 0.5124], ["Si", 0.7304, 0.5614, 0.5593], ["Si", 0.0743, 0.2531, 0.661], ["O", 0.1662, 0.7796, 0.6167], ["O", 0.5088, 0.8077, 0.7127], ["O", 0.7286, 0.5481, 0.6061], ["Mg", 0.9414, 0.5416, 0.6703], ["O", 0.1786, 0.7901, 0.6924], ["O", 0.9786, 0.2626, 0.8876], ["O", 0.6314, 0.2158, 0.572], ["O", 0.431, 0.5322, 0.7003], ["O", 0.0278, 0.9744, 0.9163], ["Si", 0.6282, 0.8298, 0.8278], ["O", 0.144, 0.6888, 0.9229], ["O", 0.3258, 0.7679, 0.895], ["Si", 0.0124, 0.6802, 0.9269], ["O", 0.1011, 0.3665, 0.6845], ["O", 0.9462, 0.3939, 0.9613], ["O", 0.1831, 0.1809, 0.6601], ["O", 0.3356, 0.4001, 0.8996], ["O", 0.1048, 0.9952, 0.6625], ["Si", 0.5505, 0.1864, 0.7235], ["O", 0.5976, 0.3039, 0.7089], ["O", 0.19, 0.6355, 0.8518], ["Si", 0.3657, 0.3082, 0.7569], ["O", 0.6087, 0.5366, 0.5454], ["O", 0.3885, 0.3835, 0.4681], ["O", 0.1567, 0.3013, 0.9273], ["O", 0.2809, 0.7588, 0.5514], ["O", 0.1653, 0.2211, 0.8532], ["O", 0.208, 0.085, 0.7254], ["O", 0.0447, 0.2762, 0.6143], ["Si", 0.8603, 0.19, 0.7108], ["Si", 0.9266, 0.4407, 0.5193], ["Si", 0.5712, 0.5931, 0.8557], ["O", 0.8138, 0.4775, 0.5378], ["Si", 0.8319, 0.9345, 0.8229], ["O", 0.7072, 0.9666, 0.6181], ["O", 0.7732, 0.1143, 0.6873], ["O", 0.9321, 0.9673, 0.7046], ["Si", 0.7005, 0.6365, 0.6394], ["Si", 0.5473, 0.4084, 0.802], ["O", 0.371, 0.1783, 0.8512], ["Si", 0.4566, 0.584, 0.6563], ["O", 0.4573, 0.295, 0.6094], ["Si", 0.1685, 0.513, 0.8339], ["O", 0.7893, 0.5317, 0.952], ["O", 0.5128, 0.8608, 0.6285], ["Si", 0.3886, 0.7952, 0.5277], ["O", 0.4662, 0.3013, 0.5318], ["O", 0.7696, 0.2062, 0.9051], ["Si", 0.94, 0.3494, 0.5984], ["O", 0.8928, 0.9302, 0.465], ["O", 0.7583, 0.8288, 0.8354], ["O", 0.9626, 0.7535, 0.4955], ["O", 0.6366, 0.8408, 0.5638], ["Si", 0.0195, 0.0282, 0.9592], ["O", 0.6128, 0.5811, 0.9774], ["O", 0.845, 0.8853, 0.5607], ["O", 0.9177, 0.0003, 0.6244], ["O", 0.3615, 0.6792, 0.6636], ["Mg", 0.1591, 0.2816, 0.5602], ["Si", 0.3888, 0.4487, 0.8599], ["O", 0.2968, 0.3383, 0.7189], ["Si", 0.3607, 0.3785, 0.5215], ["O", 0.3975, 0.5069, 0.5267], ["Si", 0.0999, 0.3058, 0.8802], ["Si", 0.5455, 0.9586, 0.8982], ["O", 0.8059, 0.0868, 0.564], ["O", 0.7308, 0.8132, 0.4955], ["O", 0.1369, 0.0455, 0.9786]]}, "definitions": "The barrier for holes is the channel's valence edge less the insulator's, and that for electrons is the insulator's conduction edge less the channel's. By our own rule, the glass's valence edge passes over one filled level for every 20 anions, which in oxides usually puts it 0.2 to 0.7 eV under the highest, and with nitrogen can put it further. Its conduction edge passes over up to as many empty levels that are spread over fewer than ten atoms.", "run_times": ["r²SCAN and HSE06 on the channel's crystal in our DFT code (8 atoms): 64 s on 16 vCPUs (AMD EPYC).", "melt, quench and vibrations of the glass with PET-MAD, 6 runs (116 atoms): 1,085 to 1,237 s each on 4 vCPUs (Intel Xeon).", "r²SCAN relaxation of the glass in our DFT code, 6 runs (116 atoms): 180 to 485 s each on 16 vCPUs (AMD EPYC, Intel Xeon).", "levels of the glass in our DFT code, once with HSE06 and twice with dielectric-dependent PBE0, 6 runs (116 atoms): 208 to 313 s each on 16 vCPUs (AMD EPYC).", "melt and quench of the insulator on the channel with PET-MAD, 10 runs (274 atoms): 1,250 to 1,542 s each on 16 vCPUs (AMD EPYC).", "r²SCAN relaxation of the stack in our DFT code, 10 runs (274 atoms): 437 to 1,394 s each on 16 vCPUs (Intel Xeon)."]}